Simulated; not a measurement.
{"formula": "Na3As", "space_group": "P6_3/mmc", "property": "point defect", "of": {"defect": "interstitial Cu"}, "method": {"name": "r²SCAN supercell at one k-point, searched from several starting structures in PBEsol, corrected for its size, and set against HSE06's band edges", "program": "VASP 6.6.1, with our DFT code for the band edges and the permittivity, and pydefect 0.10.1 for the correction", "known_error": "Twenty-nine levels of Ti to Cu, nearly all in tetrahedral semiconductors, were 0.2 eV from measured ones on average, but both in gaps of over 3.5 eV were 0.8 too high; formation energies were 0.5 eV off for Schottky and Frenkel pairs, nearly all in halides, and a like calculation of neutral oxygen vacancies was 0.8 eV off."}, "notes": ["Charges from +3 to −1 were calculated, in a supercell of 48 atoms whose images lie 10.1 Å apart. There, at one mean-value k-point, away from Γ, VASP relaxed 13 defect structures with PBEsol, and then, with r²SCAN, the best at each charge that the defect held. A relaxation stops, often at its first step in the second functional, once it is predicted to gain under 4 meV more in the first or 8 meV in the second, and that gain is counted. One that runs out of steps may have up to 50 meV left. The size correction (after Kumagai and Oba) uses a static permittivity of 12.2 to 13.4 by axis.", "Only its likeliest places were calculated, so a lower one may have been missed. Only the nearest neighbours are listed, so longer bonds may be left out."], "caution": "Some of these results are doubtful; see the notes after them.", "values": {"stable_charges": null, "transition_levels": null, "formation_energy_with_fermi_level_at_valence_band_top_eV": null, "formation_energy_with_fermi_level_in_mid_gap_eV": null}, "structure": {"cell": {"a": 5.04, "c": 8.976}, "sites": [["Na", "2b", 0, 0, 0.25], ["Na", "4f", "1/3", "2/3", 0.5808], ["As", "2c", "1/3", "2/3", 0.25]], "relaxed_in": "r²SCAN", "starting_structure": "a calculated one from the Materials Project"}, "ground_state": {"method": "r²SCAN", "program": "our DFT code", "energy_above_hull_meV_per_atom": 0, "magnetic_order": "none"}, "notes_on_the_results": {"notes": ["The band edges are HSE06's, by our DFT code, 0.7 eV apart. Aligned by the mean electrostatic potential, HSE06's valence-band top lies 0.23 eV below r²SCAN's, and its conduction-band bottom 0.18 eV below r²SCAN's, whose gap is 0.69 eV with the supercell's settings. Unless it is said below, a deep level stays put while those edges move, so its depth changes by that edge's shift.", "The defect's levels aren't settled, since at a charge of +3, +2, 0 and −1 the whole cell rearranged. Started from the same rearrangement, the perfect supercell gains nothing that matters in PBEsol, so the rearrangement is the defect's own, and reaches too far for this cell.", "The study goes on without counting those runs of the defect, so none of the numbers below is settled. That leaves no calculated state at a charge of +3 and +2, though one there may be stable. It may lie far lower, so any formation energy below may be far too high, and any charge beyond those that were calculated is a guess. As the Fermi level rises through the gap, the defect's charge goes from +1 to 0. (+1/0) isn't settled: at a charge of 0, a state that holds its electron may be missing. It isn't known whether the defect can turn negative.", "At a charge of +1, it has 2 As at 2.38 Å and 2 Na at 2.72 Å, and 2 Na atoms have moved 1.1 to 1.2 Å away from it.", "Formation energy, not settled: 0.51 eV with the Fermi level in mid-gap (0.14 eV at the valence-band top and 0.87 eV or less at the conduction-band bottom), under the conditions of growth that favour the defect most, with a chemical potential, counted from the element at 0 K, of 0.00 eV for Cu, in equilibrium with elemental Cu.", "At a charge of +3, +2, +1, 0 and −1 at least one starting structure didn't settle, or rearranged the whole cell, and is left out. Where Cu has a partly filled d or f shell, its levels are less sure, since r²SCAN misplaces such a shell.", "These further numbers aren't settled. States at a charge of 0 and −1 aren't counted, since the whole cell rearranged. If they are counted, then by r²SCAN's own states, at +1, 0 and −1, (+1/0) lies 0.77 eV inside the conduction band, the uncounted state at a charge of 0 misses being stable by 0.77 eV and the uncounted state at a charge of −1 misses being stable by 2.18 eV. A carrier in a wide orbital is counted from its band edge there, and moves with it from r²SCAN to HSE06. The energy of so spread an electron depends on the cell. At its one k-point, the perfect crystal's lowest empty level lies 1.28 eV above the conduction-band bottom.", "The remaining notes are on the crystal's structure and ground state.", "At its size, the gap in r²SCAN is typically 20 to 40% too narrow, by our tests, and can be under half the real one."]}, "run_times": {"this_property": ["Our DFT code, r²SCAN single point (8 atoms, 75 k-points): 5 s on 4 vCPUs (Intel Xeon).", "Our DFT code, HSE06 single point with band energies (8 atoms, 81 k-points, bands at 1 k-point): 29 s on 16 vCPUs (Intel Xeon).", "Our DFT code, r²SCAN single point with band energies (8 atoms, 144 k-points, bands at 4 k-points): 8 s on 4 vCPUs (Intel Xeon).", "Our DFT code, r²SCAN DFPT Γ-point phonons, permittivity and Born charges with their ground state (8 atoms, 320 k-points, further k-points of its own for the field's response): 54 s on 16 vCPUs (Intel Xeon).", "pydefect, finite-size charge corrections, 14 runs: 2 to 3 s each on 4 vCPUs (AMD EPYC), summing to 29 s.", "Its runs, timed or not, include those on the perfect crystal, and any on an element, but not those behind its hull of competing phases."]}}